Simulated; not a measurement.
{"title": "Ligand exchange on a hydrogen-ended face, on Si(100)-(2×1), with one H on each dimer atom: Si₃H₈ binds at Si–H and loses SiH₃ as SiH₄", "sort": "ligand exchange on a hydrogen-ended face", "process": "Steps of this sort occur in a precursor's half-cycle of atomic layer deposition. These molecules and this surface are one of many combinations that were calculated for comparison, and need not be a working process.", "equation": "Si–H* + Si₃H₈ → Si–SiH₂(SiH₃)* + SiH₄", "notation": "A star marks what is bound to the surface. SiH₃ is silyl.", "surface": "Si(100)-(2×1), with one H on each dimer atom", "molecules": ["Si₃H₈, trisilane", "SiH₄, silane"], "series": [{"series": "on several surfaces: Si₃H₈ binds at X–H and loses SiH₃ as SiH₄", "what_changes": "the surface", "here": "Si(100)-(2×1), with one H on each dimer atom"}, {"series": "on Si(100)-(2×1), with one H on each dimer atom: SiH₂L₂ binds at Si–H and loses L as HL", "what_changes": "the ligand L", "here": "SiH₃"}, {"series": "on Si(100)-(2×1), with one H on each dimer atom: a precursor of Si binds at Si–H and loses SiH₃ as SiH₄", "what_changes": "the rest of the precursor", "here": "Si₃H₈"}], "method": {"slab": "The slab was cut from the bulk crystal, with 7 atomic layers and an H-capped back. The lowest 2 layers and their H are held. The cell has r²SCAN+rVV10's own lattice constants. This is the flat monohydride, whereas a wafer that was last cleaned in HF is rougher and richer in H. For this record DFT relaxed all but the 32 held atoms of the slab's 80 (Si₅₆H₂₄), in a periodic cell of 10.87 by 10.87 Å at 90° (1.18 nm²) that is 27.5 Å high. Any DFT that went into making the slab beforehand, as for its lattice constants, was done in our DFT code, another plane-wave PAW code.", "dft": "Plane-wave PAW DFT in VASP 6.6.1, with a cutoff of 500 eV, a 2×2 mesh of k-points shifted from Γ by 0.5 and 0.5 of a step, Gaussian smearing of 0.01 eV and a dipole correction. Each gas is one molecule in a box, at the same cutoff. The PAW datasets are VASP's H_GW and Si, whose projectors are applied in real space on slabs. Structures were converged on r²SCAN+rVV10's own forces, to 0.03 eV/Å unless a doubt says otherwise, by our optimiser, in which a learned potential only chooses the next point. Each energy is then a single point from a fresh start, with its total moment held at a whole number. Where a closed shell on a slab had orbitals that polarise easily, or a narrow gap, a start with opposed moments was tried too, and a triplet if that won, if the gap was narrow or, in r²SCAN+rVV10, if one atom had filled and empty levels close together. A molecule with a small gap was tried at other total moments. Other methods began from r²SCAN+rVV10's moments, and on a slab kept an open shell's total. The lowest state is given, and that search can miss a lower one. The values in HSE06-D3(BJ), rev-vdW-DF2 and RPBE are such single points on r²SCAN+rVV10's structures, and not those methods' own minima or saddles. RPBE has no dispersion term, so can put a state that dispersion binds, as it does a large adsorbed molecule, far too high. Short launches in RPBE start each run, seed its spins, and print the charges of r²SCAN+rVV10's orbitals, which they then hold still. Their energies and forces, of which VASP can warn, aren't used.", "search": "Paths were searched with the potential PET-MAD (PET-MAD-S 1.6, learned from r²SCAN without spin), with D3(BJ) added. From 2 choices of reacting atoms it relaxed 224 poses with the bonds half made, tried to climb from 37 of them to saddles, and drove the bonds from 20 other starts, and found 9 paths, repeats included. A second learned potential made 156 further searches for saddles and relaxed 200 poses of the adsorbed gas. The path that is given began as the second potential's proposal. 7 of the lowest paths were then tried in DFT. The record gives one that runs downhill from the gas if there is one, and otherwise the lowest, preferring those without side reactions. Each saddle has a negative curvature in DFT, and was followed down on both sides. A lower path, or another reaction altogether, may exist. Any barrier between the gas and the path's start wasn't searched for in DFT.", "clusters": "A value “on a cluster” is the slab's in HSE06-D3(BJ), plus the named method's less HSE06-D3(BJ)'s on H18Si7, which is cut from each structure around the reacting atoms, with H on its 8 cut bonds. A gas is its own cluster. Those runs are PySCF's, all-electron and scalar-relativistic (X2C), with density fitting and no counterpoise correction. The functionals are in x2c-TZVPPall with added diffuse functions, and the VV10 and rVV10 terms are evaluated on densities that were converged without them. CCSD(T) is on restricted Hartree–Fock orbitals in x2c-TZVPPall, with a frozen core, and without the empty natural orbitals that MP2 and HSE06 hardly fill. MP2 adds those orbitals and the step to x2c-QZVPPall with diffuse functions, without extrapolating. Whatever the cluster leaves out, such as most of a molecule's binding by dispersion, stays the hybrid's. As a test of the cut, the change from r²SCAN+rVV10 to HSE06-D3(BJ) in the barrier differs by 0.04 eV between cluster and slab, or 2% of that value. In six other cases, ωB97M-V's values on a cluster lay a mean 0.07 eV (6%) from its values on the whole slab in our DFT code, mostly binding more, and 0.19 eV (25%) for one adsorption.", "zero_point_terms": "They are harmonic, from the vibrations of 17 atoms at and around the reacting bonds, with all the others held. Each is for r²SCAN+rVV10's own states, and needn't suit a method whose value is between others. DFT's are from central differences of 0.03 Å, which soften the turning of an X–H, so that a free H₂'s or HF's reads up to about 200i cm⁻¹. "}, "known_errors": ["This sort of step hasn't been checked against measurements. Where 17 of our saddles' energies from the gas were set against experiments, mostly for small molecules on silicon and metals, r²SCAN+rVV10 was off by 0.38 eV on average (70% of their mean size), and too low in 16. On the same structures the error was 0.30 eV (55%) in rev-vdW-DF2, 0.28 eV (51%) in RPBE. These checks, and any counts of repeated searches, are from calculations in our DFT code, another code. On our DFT code's structures for 81 cases, VASP's barriers and energies differed from that code's by a mean 0.016 eV in r²SCAN+rVV10 (1.4% of their mean size), by 0.009 eV or less in HSE06-D3(BJ) and RPBE (under 1%), and by 0.031 eV in rev-vdW-DF2 (3%). In the 38 quickest of 64 cases that were repeated whole, r²SCAN+rVV10's values differed by a median 0.013 eV (1%). But three of those searches ended with another path or site, and had values up to fourfold, or 1.5 eV, apart.", "In 97 random steps of this kind, searched with one potential, a second search with twice the tries found a path more than 0.1 eV lower, or one with no barrier, in 16, where barriers averaged 0.9 eV. Three slower ones hadn't ended, and neither search can find a mechanism that wasn't among its routes.", "In our DFT code, a finer k-mesh moved barriers and reaction energies by under 0.01 eV on average (under 1%), and by 0.17 eV at most.", "Energies are electronic ones, extrapolated to no smearing, with no zero-point, thermal or entropy terms and no spin–orbit coupling. They hold for this slab and coverage, and the slab's size wasn't varied for this case."], "reacting_bonds": {"site_and_mechanism": "at a SiH bonded to three Si, with that group's own hydrogen", "bonds_to_form": ["H79–Si88", "Si81–Si55"], "bonds_to_break": ["Si55–H79", "Si81–Si88"]}, "outcome": "One saddle was found on the path.", "values": [{"quantity": "barrier", "definition": "The energy of the saddle less that of the adsorbed complex. The path itself starts 0.09 eV above the latter, and no barrier between those two was calculated.", "eV": {"r²SCAN+rVV10": 2.24, "CCSD(T) on a cluster": 2.61, "HSE06-D3(BJ)": 2.24, "rev-vdW-DF2": 2.14, "RPBE": 2.32, "ωB97M-V on a cluster": 2.55}, "agreement": "The slab's 3 methods with dispersion span 0.10 eV, or 4% of r²SCAN+rVV10's value.", "zero_point_term_to_add_eV": {"r²SCAN+rVV10": -0.06}}, {"quantity": "saddle's energy from the gas", "definition": "The energy of the saddle less that of the reactants apart. It's negative where the saddle lies below the gas's level.", "eV": {"r²SCAN+rVV10": 1.79, "CCSD(T) on a cluster": 2.0, "HSE06-D3(BJ)": 1.57, "rev-vdW-DF2": 1.63, "RPBE": 2.75, "ωB97M-V on a cluster": 1.92}, "agreement": "The slab's 3 methods with dispersion agree on the sign, and span 0.22 eV, or 12% of r²SCAN+rVV10's value. RPBE, without dispersion, has the same sign as r²SCAN+rVV10.", "zero_point_term_to_add_eV": {"r²SCAN+rVV10": -0.02}}, {"quantity": "reverse barrier", "definition": "The energy of the saddle less that of the path's end.", "eV": {"r²SCAN+rVV10": 2.34, "CCSD(T) on a cluster": 2.76, "HSE06-D3(BJ)": 2.36, "rev-vdW-DF2": 2.25, "RPBE": 2.41, "ωB97M-V on a cluster": 2.67}, "agreement": "The slab's 3 methods with dispersion span 0.11 eV, or 5% of r²SCAN+rVV10's value.", "zero_point_term_to_add_eV": {"r²SCAN+rVV10": -0.06}}, {"quantity": "largest rise", "definition": "Each method's own largest rise from one state to a later one, between the reactants and the products, among the states that it calculated. In r²SCAN+rVV10 it's from the adsorbed complex to the saddle.", "eV": {"r²SCAN+rVV10": 2.24, "CCSD(T) on a cluster": 2.61, "HSE06-D3(BJ)": 2.24, "rev-vdW-DF2": 2.14, "RPBE": 2.75, "ωB97M-V on a cluster": 2.55}, "agreement": "The slab's 3 methods with dispersion span 0.10 eV, or 4% of r²SCAN+rVV10's value.", "zero_point_term_to_add_eV": {"r²SCAN+rVV10": -0.06}}, {"quantity": "adsorption energy", "definition": "The energy of the adsorbed complex less that of the reactants apart. It's negative where the gas binds, before it reacts. Only places near the reacting sites were searched.", "eV": {"r²SCAN+rVV10": -0.45, "CCSD(T) on a cluster": -0.61, "HSE06-D3(BJ)": -0.67, "rev-vdW-DF2": -0.51, "RPBE": 0.43, "ωB97M-V on a cluster": -0.63}, "agreement": "The slab's 3 methods with dispersion agree on the sign, and span 0.22 eV, or 49% of r²SCAN+rVV10's value. RPBE, without dispersion, has the opposite sign to r²SCAN+rVV10.", "zero_point_term_to_add_eV": {"r²SCAN+rVV10": 0.03}}, {"quantity": "reaction energy", "definition": "The energy of the products apart less that of the reactants apart. It's negative where the step releases energy. The surface after was relaxed from this path's end, and may not be in its lowest form.", "eV": {"r²SCAN+rVV10": -0.38, "CCSD(T) on a cluster": -0.55, "HSE06-D3(BJ)": -0.54, "rev-vdW-DF2": -0.44, "RPBE": 0.09, "ωB97M-V on a cluster": -0.52}, "agreement": "The slab's 3 methods with dispersion agree on the sign, and span 0.16 eV, or 42% of r²SCAN+rVV10's value. RPBE, without dispersion, has the opposite sign to r²SCAN+rVV10.", "zero_point_term_to_add_eV": {"r²SCAN+rVV10": -0.01}}, {"quantity": "reaction energy before anything leaves", "definition": "The energy of the path's end less that of the reactants apart.", "eV": {"r²SCAN+rVV10": -0.54, "CCSD(T) on a cluster": -0.76, "HSE06-D3(BJ)": -0.79, "rev-vdW-DF2": -0.62, "RPBE": 0.34, "ωB97M-V on a cluster": -0.75}, "agreement": "The slab's 3 methods with dispersion agree on the sign, and span 0.25 eV, or 46% of r²SCAN+rVV10's value. RPBE, without dispersion, has the opposite sign to r²SCAN+rVV10.", "zero_point_term_to_add_eV": {"r²SCAN+rVV10": 0.04}}, {"quantity": "desorption energy of what leaves", "definition": "The energy of the products apart less that of the path's end. It includes the surface's relaxation afterwards, and no barrier to it was searched for.", "eV": {"r²SCAN+rVV10": 0.17, "CCSD(T) on a cluster": 0.21, "HSE06-D3(BJ)": 0.25, "rev-vdW-DF2": 0.18, "RPBE": -0.24, "ωB97M-V on a cluster": 0.23}, "agreement": "The slab's 3 methods with dispersion agree on the sign, and span 0.08 eV, or 47% of r²SCAN+rVV10's value. RPBE, without dispersion, has the opposite sign to r²SCAN+rVV10.", "zero_point_term_to_add_eV": {"r²SCAN+rVV10": -0.04}}], "rate_constants": {"about": "log₁₀ of rates in s⁻¹ over one saddle at one site, by harmonic transition-state theory. Each takes its method's energies, and r²SCAN+rVV10's quantum vibrations of the atoms that the zero-point terms cover, with those under 50 cm⁻¹ raised to that. The spread is that of the methods with dispersion. It isn't the whole error, since tunnelling, other paths, anharmonic motion and the other atoms' entropy are left out. None is given where a barrier is too low for the theory, or from a molecule that the method binds by under 3kT. They haven't been checked against measurements, and aren't rates of growth or etching.", "tables": [{"of": "From the gas over the saddle. It's for a free site and an ideal gas at 1 Torr, and holds while adsorbed molecules mostly desorb again. None is given where they would mostly fill the site.", "rates": [{"celsius": 100, "log10_per_second": {"r²SCAN+rVV10": -24.3, "CCSD(T) on a cluster": -27.1, "HSE06-D3(BJ)": -21.2, "rev-vdW-DF2": -22.1, "RPBE": -37.2, "ωB97M-V on a cluster": -26.0}, "spread_in_decades": 5.9}, {"celsius": 200, "log10_per_second": {"r²SCAN+rVV10": -19.1, "CCSD(T) on a cluster": -21.4, "HSE06-D3(BJ)": -16.7, "rev-vdW-DF2": -17.4, "RPBE": -29.3, "ωB97M-V on a cluster": -20.5}, "spread_in_decades": 4.7}, {"celsius": 300, "log10_per_second": {"r²SCAN+rVV10": -15.8, "CCSD(T) on a cluster": -17.6, "HSE06-D3(BJ)": -13.8, "rev-vdW-DF2": -14.3, "RPBE": -24.2, "ωB97M-V on a cluster": -16.9}, "spread_in_decades": 3.8}, {"celsius": 400, "log10_per_second": {"r²SCAN+rVV10": -13.4, "CCSD(T) on a cluster": -14.9, "HSE06-D3(BJ)": -11.7, "rev-vdW-DF2": -12.1, "RPBE": -20.5, "ωB97M-V on a cluster": -14.3}, "spread_in_decades": 3.2}]}, {"of": "From the adsorbed complex over the saddle. The molecule can desorb instead, so this doesn't rank gases by how readily they react.", "rates": [{"celsius": 100, "log10_per_second": {"r²SCAN+rVV10": -17.7, "CCSD(T) on a cluster": -22.6, "HSE06-D3(BJ)": -17.6, "rev-vdW-DF2": -16.3, "RPBE": null, "ωB97M-V on a cluster": -21.9}, "spread_in_decades": 6.3}, {"celsius": 200, "log10_per_second": {"r²SCAN+rVV10": -11.5, "CCSD(T) on a cluster": -15.4, "HSE06-D3(BJ)": -11.4, "rev-vdW-DF2": -10.4, "RPBE": null, "ωB97M-V on a cluster": -14.7}, "spread_in_decades": 5.0}, {"celsius": 300, "log10_per_second": {"r²SCAN+rVV10": -7.4, "CCSD(T) on a cluster": -10.6, "HSE06-D3(BJ)": -7.4, "rev-vdW-DF2": -6.5, "RPBE": null, "ωB97M-V on a cluster": -10.1}, "spread_in_decades": 4.1}, {"celsius": 400, "log10_per_second": {"r²SCAN+rVV10": -4.6, "CCSD(T) on a cluster": -7.3, "HSE06-D3(BJ)": -4.5, "rev-vdW-DF2": -3.8, "RPBE": null, "ωB97M-V on a cluster": -6.9}, "spread_in_decades": 3.5}]}, {"of": "Backwards from the path's end over the saddle. The molecule can desorb instead, so this doesn't rank gases by how readily they react.", "rates": [{"celsius": 100, "log10_per_second": {"r²SCAN+rVV10": -19.4, "CCSD(T) on a cluster": -25.0, "HSE06-D3(BJ)": -19.7, "rev-vdW-DF2": -18.2, "RPBE": null, "ωB97M-V on a cluster": -23.9}, "spread_in_decades": 6.8}, {"celsius": 200, "log10_per_second": {"r²SCAN+rVV10": -12.9, "CCSD(T) on a cluster": -17.4, "HSE06-D3(BJ)": -13.2, "rev-vdW-DF2": -12.0, "RPBE": null, "ωB97M-V on a cluster": -16.5}, "spread_in_decades": 5.4}, {"celsius": 300, "log10_per_second": {"r²SCAN+rVV10": null, "CCSD(T) on a cluster": -12.4, "HSE06-D3(BJ)": -8.9, "rev-vdW-DF2": null, "RPBE": null, "ωB97M-V on a cluster": -11.7}}, {"celsius": 400, "log10_per_second": {"r²SCAN+rVV10": null, "CCSD(T) on a cluster": null, "HSE06-D3(BJ)": -6.0, "rev-vdW-DF2": null, "RPBE": null, "ωB97M-V on a cluster": -8.3}}]}]}, "notes": ["A separate search over sites and conformers found no product of this equation alone that lies more than 0.05 eV below this path's.", "HSE06-D3(BJ)'s exact exchange is on VASP's coarser grid (PRECFOCK = Fast). "], "states": {"about": "All of these are r²SCAN+rVV10's, unless a key names another method. An atom's number is its place in the cell, and a bonded neighbour is any atom within about 1.3 times the sum of the covalent radii, which at a saddle can be a mere contact. Energies count from the surface before the step, with any arriving gas far away. An imaginary wavenumber is from DFT's curvature along a direction that the optimiser's model gave, so its size is roughly a lower limit. Stiff vibrations are the harmonic ones above 1300 cm⁻¹, of the atoms around the reacting bonds alone. A slab's gap and edges are those of the whole thin slab at its k-points, surface states and underside included, so they aren't the material's own. Those points omit Γ, so they can overstate even the slab's gap, and serve only to compare states. Where a molecule has no bound empty level, its LUMO is a state of its box. The dipole is the whole cell's, and is positive where its positive end is on top. Bader's charges are left out where their basins were doubtful, and on a slab with covalent bonds between like atoms, where their signs can mislead. Hirshfeld's are on another scale, and are usually several times smaller. ", "in_order": [{"state": "the surface before the step", "is": "a minimum", "lengths_Å": {"Si55–H79": 1.49}, "stiff_vibrations_per_cm": [2153, 2159], "bonded_neighbours_Å": {"Si55": "H79 1.49, Si47 2.35, Si42 2.36, Si54 2.41", "H79": "Si55 1.49"}, "hirshfeld_charges_e": {"Si55": 0.07, "H79": -0.07}, "gap_eV": {"r²SCAN+rVV10": 1.69, "HSE06-D3(BJ)": 2.12}, "band_edges_from_the_vacuum_eV": {"r²SCAN+rVV10": {"highest_filled": -5.25, "lowest_empty": -3.56}, "HSE06-D3(BJ)": {"highest_filled": -5.5, "lowest_empty": -3.38}}, "dipole_e_Å": 0.04}, {"state": "the arriving gas", "is": "a molecule of Si₃H₈", "lengths_Å": {"Si81–Si88": 2.33}, "stiff_vibrations_per_cm": [2191, 2200, 2205, 2210, 2218, 2220, 2220, 2224], "bonded_neighbours_Å": {"Si81": "H82 1.49, H83 1.49, Si84 2.33, Si88 2.33", "Si88": "H89 1.48, H90 1.48, H91 1.48, Si81 2.33"}, "hirshfeld_charges_e": {"Si81": 0.14, "Si88": 0.21}, "homo_lumo_gap_eV": {"r²SCAN+rVV10": 6.36, "HSE06-D3(BJ)": 6.9}}, {"state": "the adsorbed complex", "is": "a minimum off the path, the lowest that was found with the gas whole, which may lie at another site", "energy_eV": -0.45, "lengths_Å": {"Si81–Si88": 2.34, "Si84–H79": 2.75, "Si81–H79": 2.8}, "bonded_neighbours_Å": {"H79": "Si55 1.49", "Si81": "H82 1.49, H83 1.49, Si88 2.34, Si84 2.35", "Si84": "H86 1.49, H85 1.49, H87 1.49, Si81 2.35", "Si88": "H90 1.48, H91 1.49, H89 1.49, Si81 2.34"}, "hirshfeld_charges_e": {"H79": -0.07, "Si81": 0.13, "Si84": 0.2, "Si88": 0.21}, "gap_eV": {"r²SCAN+rVV10": 1.69, "HSE06-D3(BJ)": 2.12}, "dipole_e_Å": 0.01}, {"state": "the path's start", "is": "a minimum", "energy_eV": -0.36, "lengths_Å": {"H79–Si88": 3.24, "Si81–Si55": 3.86, "Si55–H79": 1.49, "Si81–Si88": 2.34}}, {"state": "the saddle", "is": "a saddle", "energy_eV": 1.79, "lengths_Å": {"H79–Si88": 1.78, "Si81–Si55": 2.57, "Si55–H79": 1.86, "Si81–Si88": 2.52}, "angles_deg": {"Si55–H79–Si88": 168, "Si81–Si88–H79": 51, "H79–Si55–Si81": 50, "Si88–Si81–Si55": 90}, "imaginary_wavenumber_per_cm": 592, "bonded_neighbours_Å": {"Si55": "H79 1.86, Si47 2.39, Si42 2.39, Si54 2.40, Si81 2.57", "H79": "Si88 1.78, Si55 1.86", "Si81": "H82 1.49, H83 1.51, Si84 2.32, Si88 2.52, Si55 2.57", "Si88": "H90 1.48, H91 1.49, H89 1.49, H79 1.78, Si81 2.52"}, "hirshfeld_charges_e": {"Si55": 0.04, "H79": -0.06, "Si81": 0.13, "Si88": 0.23}, "gap_eV": {"r²SCAN+rVV10": 1.68, "HSE06-D3(BJ)": 2.1}, "dipole_e_Å": 0.05}, {"state": "the path's end", "is": "a minimum", "energy_eV": -0.54, "lengths_Å": {"H79–Si88": 1.49, "Si81–Si55": 2.34, "Si55–H79": 3.89, "Si81–Si88": 4.11}, "bonded_neighbours_Å": {"Si55": "Si81 2.34, Si42 2.36, Si47 2.36, Si54 2.40", "H79": "Si88 1.49", "Si81": "H82 1.49, H83 1.49, Si84 2.34, Si55 2.34", "Si88": "H89 1.48, H91 1.48, H90 1.48, H79 1.49"}, "hirshfeld_charges_e": {"Si55": 0.01, "H79": -0.08, "Si81": 0.13, "Si88": 0.27}, "gap_eV": {"r²SCAN+rVV10": 1.7, "HSE06-D3(BJ)": 2.13}, "dipole_e_Å": 0.05}, {"state": "the surface after the step", "is": "a minimum", "lengths_Å": {"Si81–Si55": 2.35}, "stiff_vibrations_per_cm": [2155, 2175, 2189, 2195, 2208, 2221], "bonded_neighbours_Å": {"Si55": "Si81 2.35, Si47 2.36, Si42 2.36, Si54 2.41", "Si81": "H83 1.49, H82 1.49, Si84 2.34, Si55 2.35"}, "hirshfeld_charges_e": {"Si55": 0.01, "Si81": 0.14}, "gap_eV": {"r²SCAN+rVV10": 1.69, "HSE06-D3(BJ)": 2.12}, "band_edges_from_the_vacuum_eV": {"r²SCAN+rVV10": {"highest_filled": -5.24, "lowest_empty": -3.55}, "HSE06-D3(BJ)": {"highest_filled": -5.49, "lowest_empty": -3.37}}, "dipole_e_Å": 0.05}, {"state": "the leaving gas", "is": "a molecule of SiH₄", "lengths_Å": {"H79–Si88": 1.48}, "stiff_vibrations_per_cm": [2233, 2243, 2243, 2244], "bonded_neighbours_Å": {"H79": "Si88 1.48", "Si88": "H79 1.48, H90 1.48, H89 1.48, H91 1.48"}, "hirshfeld_charges_e": {"H79": -0.07, "Si88": 0.29}, "homo_lumo_gap_eV": {"r²SCAN+rVV10": 8.73, "HSE06-D3(BJ)": 9.0}}]}, "structures": {"about": "Positions in Å of the reacting groups and the atoms that hold them, with the vacuum along +z. The slab is periodic in its plane, so two bonded atoms may be printed a cell apart. The minima and saddles are r²SCAN+rVV10's.", "the path's start": "Si42 6.86 9.44 13.74; Si47 9.60 12.16 13.69; Si54 10.37 8.67 14.94; Si55 8.68 10.38 14.91; H79 8.34 10.82 16.29; Si81 7.73 9.11 18.43; H82 7.99 8.26 17.23; H83 7.24 8.21 19.51; Si84 6.12 10.76 17.96; H85 6.71 12.10 18.18; H86 5.65 10.68 16.55; H87 4.95 10.61 18.86; Si88 9.75 10.08 19.11; H89 9.50 11.01 20.23; H90 10.38 10.84 18.00; H91 10.71 9.03 19.56", "the saddle": "Si42 6.90 9.44 13.74; Si47 9.57 12.12 13.77; Si54 10.43 8.60 14.90; Si55 8.73 10.28 15.04; H79 9.33 11.01 16.64; Si81 7.88 9.94 17.45; H82 9.06 9.02 17.49; H83 6.87 9.09 18.19; Si84 6.66 11.87 17.08; H85 7.46 12.82 16.27; H86 5.48 11.38 16.31; H87 6.17 12.52 18.33; Si88 9.73 11.41 18.33; H89 9.42 11.04 19.74; H90 9.53 12.88 18.23; H91 11.15 11.02 18.11", "the path's end": "Si42 6.88 9.43 13.71; Si47 9.58 12.15 13.76; Si54 10.39 8.65 14.90; Si55 8.67 10.33 14.96; H79 8.06 13.66 16.89; Si81 8.11 10.37 17.23; H82 9.07 11.18 18.03; H83 8.27 8.95 17.66; Si84 5.88 10.95 17.63; H85 5.74 12.28 18.28; H86 5.16 10.98 16.33; H87 5.23 9.93 18.50; Si88 8.17 14.36 18.19; H89 8.26 13.36 19.28; H90 6.97 15.21 18.39; H91 9.39 15.21 18.19"}, "run_times": ["search for the step's paths with the learned potential PET-MAD and D3(BJ) (91 atoms): 8,306 s on 16 vCPUs (AMD EPYC).", "first guesses at the step's saddles with the learned potential PET-MAD and D3(BJ) (91 atoms): 375 s on 16 vCPUs (AMD EPYC).", "searches for saddles and their ends with a learned potential, and not DFT, 3 runs (91 atoms): 28 to 244 s each on one shared H100.", "relaxations with a learned potential, and not DFT, 2 runs (86 to 91 atoms): 27 to 36 s each on one shared H100.", "checks of the proposed structures with the learned potential PET-MAD and D3(BJ), 2 runs (91 atoms): 29 to 66 s each on 8 vCPUs (Intel Xeon).", "search for the lowest product with the learned potential PET-MAD and D3(BJ) (91 atoms): 253 s on 16 vCPUs (AMD EPYC).", "single points of a molecule or a capped cluster in HSE06-D3(BJ), ωB97M-V, r²SCAN+rVV10, in a triple-zeta basis, in PySCF, 7 runs (5 to 25 atoms): 21 to 228 s each on 8 vCPUs (AMD EPYC, Intel Xeon).", "CCSD(T) of a molecule or a capped cluster in a triple-zeta basis, with MP2 in a quadruple-zeta one, in PySCF, 4 runs (5 to 20 atoms): 8 to 332 s each on 8 vCPUs (AMD EPYC, Intel Xeon).", "CCSD(T) of a molecule or a capped cluster in a triple-zeta basis, with MP2 in a quadruple-zeta one, in PySCF, 3 runs (25 atoms): 452 to 576 s each on 16 vCPUs (AMD EPYC)."]}